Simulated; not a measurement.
{"formula": "RbSrAsS4", "space_group": "P2_1/m", "property": "orbital make-up of the electronic states", "method": {"name": "r²SCAN+rVV10, with Löwdin's projections of the states", "program": "our DFT code", "known_error": "In our tests on 61 crystals, our DFT code and VASP agreed within 0.05 eV on a centre and 1 point on a share nine times in ten, but another choice of orbitals often changes a share by 10 to 60% of itself, and typically moves a centre by 0.1 eV, or by 0.3 for an early metal's d and 0.7 for a metal's p."}, "notes": ["Our DFT code projects the states on free atoms' orbitals, made orthogonal by Löwdin's method, and our own script averages over energy, so counts and shares are approximate.", "A shell's centre is the mean energy of the middle 80% of its filled states, over all its element's atoms, and its marks are the means around their 10% and 90% points. Its count includes its share of the bonds, so a formally empty shell has one too.", "Energies are from the valence-band top, and states are counted down to −17 eV. A shell may have gaps between its marks, so its centre is a mean and needn't be a level. Weight in a distant band can pull a mark far out, and the centre too.", "The shares of the highest filled and the lowest empty state are means over any states that are degenerate with them. Those within 0.3 eV can differ, since a flatter band nearby can outweigh that state.", "The rest of the states lies in shells that aren't named, such as most elements' outer s, or in no orbital, as between the atoms. Most metals' empty p shells aren't projected on, so their neighbours' counts and shares take in part of that weight.", "The empty d shell of Sr is projected on for the shares, and not for the counts.", "The d shell of Sr is wide enough to take in part of the neighbours' states, so its weight in the filled states can be too high.", "These states are calculated without spin–orbit coupling, which would split Rb 4p.", "The remaining notes are on the crystal's structure and ground state.", "The gap in r²SCAN+rVV10 is typically 20 to 30% too narrow, by our tests."], "structure": {"cell": {"a": 6.756, "b": 6.772, "c": 8.945, "beta": 107.81}, "sites": [["Rb", "2e", 0.2202, 0.25, 0.4311], ["Sr", "2e", 0.2661, 0.25, 0.9497], ["As", "2e", 0.7027, 0.25, 0.8099], ["S", "2e", 0.8827, 0.25, 0.0574], ["S", "2e", 0.8982, 0.25, 0.6589], ["S", "4f", 0.5025, 0.0035, 0.2331]], "relaxed_in": "r²SCAN+rVV10", "starting_structure": "a calculated one from the Alexandria database"}, "values": {"filled_shells": {"Rb 4p": {"electrons_per_atom": 6.0, "centre_eV": -9.9, "lower_mark_eV": -10.0, "upper_mark_eV": -9.8}, "As 4s": {"electrons_per_atom": 1.4, "centre_eV": -12.7, "lower_mark_eV": -15.2, "upper_mark_eV": -7.8}, "As 4p": {"electrons_per_atom": 2.8, "centre_eV": null, "lower_mark_eV": null, "upper_mark_eV": -3.8}, "S 3p": {"electrons_per_atom": 4.8, "centre_eV": -1.63, "lower_mark_eV": -4.7, "upper_mark_eV": -0.4}}, "shares_within_0.3_eV_of_the_valence_band_top_percent": {"S 3p": 95, "Sr 4d": 3, "the rest": 2}, "shares_within_0.3_eV_of_the_conduction_band_bottom_percent": {"S 3p": 54, "As 4s": 28, "Sr 4d": 6, "As 4p": 1, "the rest": 11}, "shares_of_the_highest_filled_state_percent": {"S 3p": 96, "Sr 4d": 2, "the rest": 2}, "shares_of_the_lowest_empty_state_percent": {"S 3p": 54, "As 4s": 29, "Sr 4d": 6, "the rest": 10}}, "ground_state": {"method": "r²SCAN+rVV10", "program": "our DFT code", "energy_above_hull_meV_per_atom": 0, "magnetic_order": "none"}, "notes_on_the_results": {"notes": ["Part of As 4p lies far down, among the s bands, which pull its lower mark down to −12.1 eV, and can pull its centre too, which comes out at −6.62 eV, so neither is given as a value.", "The highest energy at which Rb 4p holds most of the states is −9.77 eV, and the next band begins 1.45 eV above that."]}, "run_times": {"this_property": ["Our DFT code, r²SCAN+rVV10 single point with density of states, 2 runs (14 atoms, 48 k-points, 504-point k-mesh for the density of states): 40 to 56 s each on 16 vCPUs (Intel Xeon).", "Of these, the runs added for the analysis of the shells (methods run: r²SCAN+rVV10) used 11 vCPU-minutes.", "Of these, the runs added for the analysis of the band edges (methods run: r²SCAN+rVV10) used 15 vCPU-minutes.", "A calculation may also rest on runs that weren't added for it."]}}